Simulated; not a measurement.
{"title": "Ordered monolayers of R–COOH (R = undec-10-enyl) on bare monoclinic WO₃(001)", "method": "Plane-wave PAW DFT in VASP 6.6.1, at 0 K with no vibrations. rev-vdW-DF2 relaxed the structures, and r²SCAN+rVV10, optB88-vdW and BEEF-vdW are single points on those. The three vdW-DFs use VASP's recommended PAW datasets at 500 eV, and r²SCAN+rVV10 harder ones at 600 eV. The single points have real-space projectors, a dipole correction and on a metal a finer mesh of k-points than the relaxations. Smearing is Gaussian, of 0.15 eV on a metal and otherwise 0.03, and energies are extrapolated to none. At each density, rigid molecules with extended chains were packed from random starts, the learned potential PET-MAD-S with D3 relaxed and varied the best of those, and DFT relaxed the lowest few. The free molecule is the lowest of up to four conformers, with its chain extended. A second search on the potential began from the lowest arrangements of the heads and their protons that it had found with ethyl tails.", "known_errors": "This kind of calculation missed our marks against measured monolayers, each of which was compared at its measured density, or else at the one with the lowest energy per molecule. For 33 layers the change of work function was off by 0.5 to 0.6 eV (69 to 87%, by the functional), mostly too negative, which is about as poor as guessing one value. Only 8 of those were measured from a clean face, and there rev-vdW-DF2 was off by 0.4 eV (56%). The tilts of 22 were off by 23° (109%), mostly too large. The thicknesses of 13 were off by 18%, and the densities of 18 by 19%, both mostly too small. The energies are unchecked. A second, harder search of 55 random layers found a packing over 0.1 eV lower for 3 of them, by up to 0.3 eV (16%). It moved their changes of work function, which depend strongly on the packing, by about 0.14 eV (12%) on average, and by up to 1.6 eV. Finer k-points moved 16 layers' energies by at most 0.02 eV (0.3% on average). The layer is a perfect crystal with at most three molecules in its cell, on a flat face. So small a cell can space the heads unevenly, which overstates a layer's crowding. A real layer has disordered chains, domains and pinholes, and may rebuild the face, as thiolates do on Cu, Ag and Au by binding adatoms. The search started from the stated form of the head, with acidic protons free to move, so another form may be lower. No barrier to forming the layer, or to its falling apart, was calculated. The energies leave out the entropy that a gas loses on binding, and any solvent, so they don't by themselves say which density forms. ", "face": {"name": "bare monoclinic WO₃(001)", "made": "The slab was cut from the bulk crystal, with 4 layers of octahedra, of which the lowest 2 are held. Half of the outer W keep their upright O. Its back is bare and relaxed. It keeps the lattice constants of r²SCAN+rVV10, and was relaxed again in each layer's own cell.", "caveat": "The crystal's relaxed lattice is up to 2.5% from the measured one (Acta Cryst. B 25, 1420), and the slab's W planes lie 3 to 4% further apart than in that relaxed crystal."}, "molecule": {"formula": "C₁₂H₂₂O₂", "smiles": "OC(=O)CCCCCCCCCC=C", "R": "undec-10-enyl"}, "equation": "R–COOH → RCOO* + H*", "notation": "* marks what is on the face, and a negative energy is downhill from the clean face and the gas. The H* is on one of the face's anions. A tilt is from the face's normal, and the thickness runs from the clean face's highest atom to each molecule's highest, both other than H, and is averaged over the cell's molecules. The change of work function is that of the vacuum level over the face, against that under the slab. It leaves out band bending.", "layers": [{"molecules_per_nm²": 3.69, "area_per_molecule_Å²": 27.1, "molecules_in_the_cell": 2, "k_points": "2×2", "energy_of_the_equation_per_molecule_eV": {"rev-vdW-DF2": -2.05, "r²SCAN+rVV10": -2.16, "optB88-vdW": -2.54, "BEEF-vdW": -1.53}, "energy_per_area_in_rev-vdW-DF2_eV_per_nm²": -7.6, "change_of_work_function_eV": {"rev-vdW-DF2": -1.53, "r²SCAN+rVV10": -1.55, "optB88-vdW": -1.54, "BEEF-vdW": -1.52}, "tilt_of_each_tail_degrees": [48, 48], "thickness_Å": 10.3, "gauche_bonds_within_the_cell's_tails": 0, "each_molecule's_bonds_to_the_face_Å": ["O–W 2.28", "O–W 2.25"], "packings_relaxed_with_the_potential": 455, "DFT's_other_packings_above_it_eV_per_molecule": [0.04, 0.09], "doubts": ["Some of these results are doubtful; see the notes after them."], "notes_on_the_results": {"doubts": ["Protons moved as it relaxed. In each cell the molecules have given none to the face, where by the equation they give 2. The values are of the relaxed structure."]}}, {"molecules_per_nm²": 1.84, "area_per_molecule_Å²": 54.2, "molecules_in_the_cell": 1, "k_points": "2×2", "energy_of_the_equation_per_molecule_eV": {"rev-vdW-DF2": -1.98, "r²SCAN+rVV10": -2.1, "optB88-vdW": -2.41, "BEEF-vdW": -1.52}, "energy_per_area_in_rev-vdW-DF2_eV_per_nm²": -3.7, "change_of_work_function_eV": {"rev-vdW-DF2": -1.26, "r²SCAN+rVV10": -1.28, "optB88-vdW": -1.26, "BEEF-vdW": -1.25}, "tilt_of_each_tail_degrees": [71], "thickness_Å": 5.7, "gauche_bonds_within_the_cell's_tails": 0, "each_molecule's_bonds_to_the_face_Å": ["O–W 2.17"], "packings_relaxed_with_the_potential": 240, "DFT's_other_packings_above_it_eV_per_molecule": [0.03, 0.03], "doubts": ["Some of these results are doubtful; see the notes after them."], "notes_on_the_results": {"doubts": ["Protons moved as it relaxed. In each cell the molecules have given none to the face, where by the equation they give 1. The values are of the relaxed structure."]}}], "between_the_densities": {"molecules_per_nm²_with_the_lowest_energy_per_molecule": {"rev-vdW-DF2": 3.69, "r²SCAN+rVV10": 3.69, "optB88-vdW": 3.69, "BEEF-vdW": 3.69}, "one_density_is_within_0.05_eV_of_the_lowest_in_every_method": true, "energy_of_each_added_molecule_eV": {"from 1.84 to 3.69 per nm²": {"rev-vdW-DF2": -2.1, "r²SCAN+rVV10": -2.2, "optB88-vdW": -2.7, "BEEF-vdW": -1.5}}, "note": "An added molecule's energy is a small difference between two layers, which magnifies their errors several times."}, "structure_of_one_layer": {"molecules_per_nm²": 3.69, "cell_Å": [[5.187, 5.208, 0.0], [-5.229, 5.208, 0.0], [0.0, 0.0, 54.0]], "atoms_Å": ["O -0.80 6.32 1.00 held", "O -1.10 1.44 1.01 held", "O 2.88 4.85 2.70 held", "O -2.56 7.49 2.78 held", "O -4.86 5.13 2.78 held", "W 4.05 6.33 2.66 held", "W -1.08 6.26 2.66 held", "O -2.29 4.81 2.75 held", "O 0.05 7.77 3.19 held", "W -3.74 3.76 3.41 held", "W 1.56 3.66 3.41 held", "O 0.37 5.11 3.17 held", "O 2.63 7.51 3.17 held", "O 0.11 2.53 3.24 held", "O 4.07 5.95 4.96 held", "O -1.42 6.23 4.98 held", "O 1.92 3.69 5.10 held", "O -3.69 4.07 5.10 held", "O 0.40 7.39 6.67 held", "O -2.21 2.54 6.73 held", "O 0.05 4.71 6.72 held", "W -1.01 6.20 6.66 held", "W -1.07 1.10 6.66 held", "O 0.46 2.13 6.73 held", "O 2.63 5.15 7.22 held", "W 1.60 3.62 7.29 held", "W -3.71 3.69 7.29 held", "O -0.02 9.96 7.22 held", "O -2.19 7.70 7.23 held", "O -2.53 5.11 7.28 held", "O -0.68 6.24 8.86 held", "O -0.98 1.37 8.87 held", "O 1.49 8.48 9.01", "O 1.20 3.58 9.01", "O 3.12 4.64 10.56", "O -2.57 7.25 10.64", "O -4.65 5.14 10.72", "W 4.19 6.17 10.59", "W -1.03 6.18 10.59", "O -2.04 4.61 10.65", "O 0.01 7.75 11.13", "W 1.58 8.77 11.17", "W 1.58 3.59 11.17", "O 0.55 5.15 11.12", "O 2.64 7.22 11.05", "O 0.07 2.50 11.20", "O 4.10 5.88 12.78", "O -1.33 6.12 12.79", "O 1.99 3.56 12.89", "O -3.47 3.81 12.91", "O 0.59 7.14 14.55", "O -1.99 2.42 14.80", "O 0.09 4.50 14.55", "W -0.95 6.08 14.52", "W 4.28 6.05 14.52", "O 0.63 1.90 14.58", "O 2.69 5.06 15.05", "W 1.66 3.48 15.08", "W 1.66 8.68 15.11", "O 0.05 9.69 14.84", "O -2.01 7.62 15.04", "O -2.49 5.04 15.10", "O 1.45 8.51 16.85", "O 1.31 3.44 16.81", "O 4.59 4.31 18.08", "C 4.01 5.42 17.69", "O 4.49 6.15 16.79", "C 2.76 5.78 18.42", "C 3.02 6.81 19.53", "C 1.71 7.27 20.17", "C 1.91 8.31 21.28", "C 0.60 8.86 21.82", "C 0.77 9.83 22.99", "C -0.55 10.45 23.45", "C -0.41 11.41 24.63", "C -1.75 12.05 25.02", "C -1.64 13.08 26.11", "C -2.42 13.14 27.19", "H 2.32 4.86 18.85", "H 2.06 6.21 17.69", "H 3.55 7.68 19.10", "H 3.69 6.37 20.30", "H 1.07 7.70 19.38", "H 1.16 6.40 20.57", "H 2.50 7.85 22.10", "H 2.53 9.14 20.89", "H -0.05 8.01 22.15", "H 0.05 9.36 21.00", "H 1.47 10.64 22.70", "H 1.26 9.31 23.84", "H -1.26 9.64 23.72", "H -1.01 10.98 22.60", "H 0.32 12.21 24.38", "H 0.01 10.88 25.51", "H -2.47 11.27 25.31", "H -2.16 12.54 24.11", "H -0.84 13.83 25.98", "H -3.21 12.41 27.36", "H -2.29 13.92 27.94", "O -0.55 5.99 16.73", "C -1.11 5.44 17.71", "O -0.55 4.41 18.31", "C -2.39 5.91 18.31", "C -2.15 6.78 19.56", "C -3.47 7.27 20.15", "C -3.28 8.24 21.31", "C -4.60 8.82 21.84", "C -4.42 9.78 23.01", "C -5.74 10.43 23.46", "C -5.59 11.39 24.63", "C -6.92 12.04 25.02", "C -6.80 13.06 26.12", "C -7.57 13.12 27.20", "H -2.98 5.02 18.59", "H -2.94 6.49 17.56", "H -1.52 7.64 19.29", "H -1.59 6.19 20.32", "H -4.05 7.76 19.35", "H -4.08 6.41 20.48", "H -2.75 7.73 22.14", "H -2.62 9.07 21.00", "H -5.27 7.99 22.14", "H -5.12 9.34 21.01", "H -3.70 10.58 22.73", "H -3.96 9.25 23.87", "H -6.47 9.64 23.72", "H -6.18 10.97 22.60", "H -4.86 12.18 24.37", "H -5.17 10.86 25.51", "H -7.65 11.27 25.32", "H -7.34 12.54 24.12", "H -6.00 13.81 25.99", "H -8.37 12.40 27.37", "H -7.43 13.90 27.96", "H 0.19 9.25 17.55", "H 0.25 4.06 17.75"]}, "run_times": ["rev-vdW-DF2 relaxation of a molecule in VASP, with the learned potential PET-MAD-S choosing the steps, 4 runs (36 atoms): 355 to 685 s each on 32 vCPUs (AMD EPYC, Intel Xeon).", "single points of a molecule in VASP, in rev-vdW-DF2, optB88-vdW, BEEF-vdW (36 atoms): 365 s on 32 vCPUs (AMD EPYC).", "single points of a molecule in VASP, in r²SCAN+rVV10 (36 atoms): 386 s on 32 vCPUs (AMD EPYC).", "search over packings with the learned potential PET-MAD-S and D3, 6 runs (86 to 136 atoms): 781 to 2,335 s each on 32 vCPUs (AMD EPYC, Intel Xeon).", "rev-vdW-DF2 relaxation in VASP, with the learned potential PET-MAD-S choosing the steps, 9 runs (64 to 136 atoms): 1,013 to 4,952 s each on 32 vCPUs (AMD EPYC, Intel Xeon).", "single points in VASP, in rev-vdW-DF2, optB88-vdW, BEEF-vdW, 3 runs (64 to 136 atoms): 714 to 812 s each on 32 vCPUs (AMD EPYC).", "single points in VASP, in r²SCAN+rVV10, 3 runs (64 to 136 atoms): 1,136 to 1,548 s each on 32 vCPUs (AMD EPYC, Intel Xeon).", "single points in VASP, in rev-vdW-DF2, with spin, 2 runs (100 to 136 atoms): 744 to 877 s each on 32 vCPUs (AMD EPYC).", "search over packings with the learned potential PET-MAD-S and D3, 6 runs (75 to 100 atoms): 401 to 753 s each on 16 vCPUs (AMD EPYC, Intel Xeon)."]}